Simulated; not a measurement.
{"formula": "CuNbSe2", "space_group": "P2_1/m", "property": "orbital make-up of the electronic states", "method": {"name": "r²SCAN, with Löwdin's projections of the states", "program": "our DFT code", "known_error": "In our tests on 61 crystals, our DFT code and VASP agreed within 0.05 eV on a centre and 1 point on a share nine times in ten, but another choice of orbitals often changes a share by 10 to 60% of itself, and typically moves a centre by 0.1 eV, or by 0.3 for an early metal's d and 0.7 for a metal's p."}, "notes": ["Our DFT code projects the states on free atoms' orbitals, made orthogonal by Löwdin's method, and our own script averages over energy, so counts and shares are approximate.", "A shell's centre is the mean energy of the middle 80% of its filled states, over all its element's atoms, and its marks are the means around their 10% and 90% points. Its count includes its share of the bonds, so a formally empty shell has one too.", "Energies are from the Fermi level, and states are counted down to −12 eV, or −17 for Nb 4d and Se 4p. A shell may have gaps between its marks, so its centre is a mean and needn't be a level. Weight in a distant band can pull a mark far out, and the centre too.", "Densities of states are of both spins, and are converged to about 5%, except beside narrow peaks and in dips. Those at the Fermi level are averaged over about 0.1 eV, so beside a steep edge they take in its tail.", "The rest of the states lies in shells that aren't named, such as most elements' outer s, or in no orbital, as between the atoms. Most metals' empty p shells aren't projected on, so their neighbours' counts and shares take in part of that weight.", "These states are calculated without spin–orbit coupling, which would split Se 4p.", "The remaining notes are on the crystal's structure and ground state.", "r²SCAN puts Cu's and Ag's filled d levels too high, so such a compound's gap is typically 0.6 to 1.1 eV too narrow, and can close."], "structure": {"cell": {"a": 6.372, "b": 3.612, "c": 6.865, "beta": 106.72}, "sites": [["Cu", "2e", 0.1241, 0.25, 0.0835], ["Nb", "2e", 0.319, 0.25, 0.5069], ["Se", "2e", 0.5165, 0.25, 0.2224], ["Se", "2e", 0.9847, 0.25, 0.7101]], "relaxed_in": "r²SCAN", "starting_structure": "a calculated one from the Alexandria database"}, "values": {"filled_shells": {"Cu 3d": {"electrons_per_atom": 9.7, "centre_eV": -2.84, "lower_mark_eV": -4.5, "upper_mark_eV": -1.6}, "Nb 4d": {"electrons_per_atom": 4.2, "centre_eV": -2.65, "lower_mark_eV": null, "upper_mark_eV": -0.5}, "Se 4p": {"electrons_per_atom": 4.5, "centre_eV": -3.98, "lower_mark_eV": -6.1, "upper_mark_eV": -1.5}}, "states_at_the_fermi_level_per_eV_per_atom": 0.3, "mean_states_per_eV_per_atom_in_ranges_from_the_fermi_level": {"−1.5 to 0 eV": 0.52, "−0.3 to 0 eV": 0.3, "0 to 0.3 eV": 0.25, "0 to 1.5 eV": 0.23}, "shares_at_the_fermi_level_percent": {"Nb 4d": 63, "Se 4p": 24, "Cu 3d": 9, "the rest": 5}, "states_at_the_fermi_level_per_eV_per_atom_of_its_element": {"Cu 3d": 0.11, "Nb 4d": 0.75, "Se 4p": 0.14}}, "ground_state": {"method": "r²SCAN", "program": "our DFT code", "energy_above_hull_meV_per_atom": 64, "magnetic_order": "none"}, "notes_on_the_results": {"notes": ["Part of Nb 4d lies far down, among the s bands, which pull its lower mark down to −7.7 eV, so that isn't given as a value.", "Within 1.5 eV of the Fermi level the density of states, per eV and atom and averaged over about 0.1 eV, is highest (0.95) at the lower end of that range. Within 1.5 eV of the Fermi level it is lowest (0.100) at +0.80 eV."]}, "run_times": {"this_property": ["Our DFT code, r²SCAN single point with density of states (8 atoms, 360 k-points, 1,980-point k-mesh for the density of states): 22 s on 16 vCPUs (AMD EPYC)."]}}